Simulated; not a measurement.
{"material": "amorphous SiO₂/largely crystalline HfO₂ with an oxide layer of 50% Na and 50% Nb", "family": "dipole layers between amorphous silica and largely crystalline hafnia", "design": {"dopant": "Na", "codopant": "Nb", "share": 50}, "added_cations_1e14_per_cm2": {"Na": 3.63, "Nb": 3.63}, "method": "Learned potentials made this structure. NEP89 quenched the two films, and PET-MAD relaxed them, and then, with every mass set to 25 u, melted the middle of the stack at 5000 K, held it at 3200 K for 4.5 ps, cooled it to 1400 K in 9 ps and then to 100 K, and relaxed it. r²SCAN at 500 eV (PAW, Γ point, dipole correction) then relaxed it for up to 12 steps, towards 0.12 eV/Å. Atoms tagged 0 stayed where the potentials put them, and those tagged 2 moved as one body. The undoped stacks' and crystalline oxides' values were calculated beforehand in the DFT code, with the same PAW files. A threshold shift is the vacuum step of a blank, which is the same stack with a layer of HfO₂, less this stack's.", "check_against_measurements": "This method missed its check: for six elements, differences between mean shifts were 0.32 V off, where 0.25 was allowed and predicting no change gives 0.44. That supports a large change's direction, and not its size. The other quantities are unchecked. No measured shift was compared for Na. No measured shift was compared for Nb.", "limits": "There is no silicon channel, gate metal or fixed charge, and the layer was put at the interface by hand. The potentials have no explicit long-range electrostatics. PET-MAD's energies favour large dipoles more than r²SCAN's do, so it probably exaggerates differences between layers. The slab's free faces can set its gap. The melt's height is fixed by an assumed volume for each oxide, which the added thickness mostly repeats.", "note": "This is one small glass. Its step scatters from glass to glass by 0.6 to 1.2 V, depending on the layer, so only the mean of many is a prediction. A state's shares are as the DFT code divides it among the atoms, and another division would give other shares.", "zero_of_the_shifts": "The blank only adds HfO₂ to HfO₂, which should shift nothing, yet its vacuum step lies 0.26 ± 0.05 V from that of the stack with no layer, for an unknown cause. So the zero of these shifts is unsure by about that much, and those from the blank were mostly more negative than the measured ones.", "threshold_shift_of_all_cells_V": {"mean": -1.181, "standard_error": 0.086, "cells": 126, "mean_from_the_stack_with_no_layer": -0.92}, "r2SCAN": {"vacuum_step_hafnia_less_silica_eV": -1.835, "slab_gap_eV": 3.153, "highest_filled_state_shares": {"Si": 0.04, "O": 0.93, "Hf": 0.0, "Nb": 0.01, "Na": 0.03}, "lowest_empty_state_shares": {"Si": 0.02, "O": 0.31, "Hf": 0.04, "Nb": 0.63, "Na": 0.0}, "threshold_shift_V": -0.082, "largest_force_left_eV_per_angstrom": 0.314, "dopants": {"Na": {"effective_coordination_number": 3.67, "oxygen_bond_angstrom": 2.327, "share_of_its_oxygens_on_Si": 0.43, "share_of_its_oxygens_on_Hf": 0.64}, "Nb": {"effective_coordination_number": 5.11, "oxygen_bond_angstrom": 1.947, "share_of_its_oxygens_on_Si": 0.25, "share_of_its_oxygens_on_Hf": 0.7}}, "Si_O_Si_bridges": 45, "oxygens_on_one_Si": 7, "O_O_bonds": 0}, "structure_from_the_learned_potentials": {"cell_angstrom": [10.5, 10.5, 28.0], "elements": "Si Si O O Si O Si O O O O O Si O O O Si O O O O Si O O Si O O O O O Si O O O O O O Si O O Si O O O Si O O O O O O Si O Si O O O Si O Si Si O Si Si Si Si Si O Si O Si O O O O Hf O Hf O O Hf O O Hf Hf Hf O Hf Hf O Hf O O O O O O O O Hf Hf O O O Hf Hf O Hf O O O O O Hf O O Hf Hf O O O Hf O O O O O Hf O O O Hf Hf O O O O Hf Hf Hf O O O O O Nb Nb O O O O Na Nb O O Na Na Nb O Na O O O O", "tags": "11101100101010010100111100111001100011101110011100100000011110100000011022212222111112112111122221212221221222112112221111211121112221221121212111111111111111111111", "positions_angstrom": [[0.416, 8.19, 10.319], [0.598, 5.267, 10.459], [9.475, 7.907, 9.618], [8.092, 8.083, 7.494], [0.276, 3.016, 8.72], [7.606, 8.157, 13.229], [3.524, 4.917, 7.52], [3.116, 3.634, 6.576], [1.318, 9.235, 9.43], [4.098, 6.416, 5.028], [4.427, 3.479, 11.301], [0.769, 2.7, 5.599], [2.478, 0.393, 12.424], [2.774, 8.664, 5.998], [2.64, 6.227, 7.161], [7.698, 1.257, 9.394], [5.498, 5.743, 5.66], [0.584, 4.561, 9.014], [1.29, 6.825, 5.072], [4.812, 10.078, 5.592], [3.691, 8.251, 9.96], [3.425, 4.622, 10.664], [1.172, 6.751, 10.268], [3.549, 1.086, 13.334], [6.309, 0.128, 5.786], [5.06, 5.32, 7.167], [5.296, 8.134, 12.011], [4.22, 5.954, 11.057], [3.421, 4.498, 9.062], [6.863, 2.955, 7.23], [2.055, 2.389, 6.555], [5.406, 2.313, 9.205], [1.887, 9.686, 13.444], [10.346, 6.828, 7.413], [1.585, 2.335, 8.113], [8.13, 5.674, 8.507], [1.042, 1.129, 12.129], [7.558, 0.742, 10.927], [6.443, 1.798, 11.572], [6.619, 6.899, 5.604], [10.291, 1.932, 11.593], [10.324, 2.231, 10.024], [7.292, 6.838, 10.87], [3.594, 10.123, 8.027], [2.75, 7.057, 5.767], [9.462, 5.289, 10.834], [6.942, 4.198, 10.461], [7.24, 9.659, 11.112], [6.418, 1.572, 5.027], [9.166, 7.465, 5.172], [8.933, 1.021, 11.771], [3.431, 10.082, 6.421], [10.021, 4.987, 5.662], [7.791, 7.989, 5.887], [2.642, 0.963, 6.057], [6.151, 4.342, 5.053], [6.517, 0.387, 7.371], [3.943, 7.504, 11.389], [3.033, 0.051, 10.869], [2.923, 9.615, 9.516], [5.82, 2.997, 10.622], [9.66, 3.036, 7.582], [7.93, 5.48, 10.195], [9.029, 7.041, 8.334], [10.364, 6.546, 5.802], [6.956, 3.012, 5.596], [6.589, 1.735, 8.257], [8.534, 3.008, 5.2], [9.867, 3.431, 6.007], [1.886, 4.509, 11.212], [6.897, 8.165, 11.784], [7.341, 9.453, 5.334], [6.153, 7.506, 22.967], [8.545, 9.255, 20.96], [3.345, 0.505, 22.914], [5.294, 4.151, 17.46], [5.824, 2.256, 21.156], [9.962, 0.502, 21.445], [6.152, 0.506, 22.967], [3.295, 9.257, 20.958], [0.585, 7.77, 17.028], [0.152, 8.531, 11.865], [0.956, 5.752, 17.488], [3.069, 2.251, 18.835], [0.34, 3.814, 17.421], [7.296, 9.255, 22.544], [4.503, 0.534, 19.301], [8.454, 2.157, 18.96], [4.711, 7.506, 21.44], [6.541, 5.642, 18.01], [3.15, 9.299, 18.76], [9.966, 8.219, 14.625], [7.284, 0.479, 19.086], [5.824, 5.755, 21.155], [3.295, 2.257, 20.958], [0.903, 0.502, 22.97], [3.295, 5.759, 20.958], [4.606, 9.359, 17.287], [8.593, 4.007, 22.919], [8.516, 5.905, 18.576], [2.048, 5.753, 22.545], [6.152, 4.007, 22.969], [0.573, 9.254, 21.157], [9.785, 0.502, 19.357], [7.298, 5.755, 22.545], [2.048, 2.253, 22.545], [7.239, 7.607, 19.082], [7.297, 2.255, 22.546], [0.903, 4.004, 22.973], [3.343, 4.005, 22.913], [4.458, 7.505, 19.137], [4.379, 3.976, 19.307], [8.544, 2.257, 20.961], [8.168, 7.272, 14.99], [1.971, 0.495, 19.185], [3.344, 7.506, 22.916], [9.96, 7.503, 21.445], [4.712, 4.007, 21.441], [1.626, 2.186, 17.238], [1.923, 7.662, 18.693], [9.551, 4.018, 19.264], [2.729, 5.759, 18.821], [0.572, 5.754, 21.158], [10.238, 3.325, 12.391], [9.051, 6.979, 16.862], [9.738, 7.501, 19.284], [0.572, 2.254, 21.16], [5.862, 0.604, 17.652], [9.543, 1.982, 17.237], [7.029, 9.28, 17.333], [0.904, 7.503, 22.97], [2.049, 9.252, 22.544], [9.96, 4.003, 21.446], [1.815, 3.935, 18.989], [8.594, 7.506, 22.92], [8.594, 0.504, 22.918], [1.86, 9.587, 17.056], [8.49, 9.223, 18.821], [4.712, 0.507, 21.442], [0.577, 0.512, 17.729], [5.823, 9.256, 21.154], [4.411, 2.177, 17.28], [8.544, 5.758, 20.96], [6.835, 2.823, 18.074], [6.295, 7.22, 15.9], [1.176, 7.896, 13.583], [5.903, 7.712, 17.663], [1.801, 7.501, 15.347], [9.838, 9.433, 17.311], [6.18, 3.849, 15.594], [8.751, 2.885, 14.433], [9.273, 9.824, 13.176], [10.061, 4.465, 13.897], [0.629, 4.039, 15.352], [8.532, 5.536, 14.209], [2.528, 5.401, 15.282], [5.264, 2.314, 13.675], [7.782, 2.949, 15.964], [2.775, 7.48, 12.504], [3.272, 10.131, 15.242], [6.932, 1.239, 16.01], [3.793, 5.47, 17.156], [0.604, 5.936, 13.322], [8.795, 4.386, 16.947]]}, "structure_after_r2SCAN": {"cell_angstrom": [10.5, 10.5, 28.0], "elements": "Si Si O O Si O Si O O O O O Si O O O Si O O O O Si O O Si O O O O O Si O O O O O O Si O O Si O O O Si O O O O O O Si O Si O O O Si O Si Si O Si Si Si Si Si O Si O Si O O O O Hf O Hf O O Hf O O Hf Hf Hf O Hf Hf O Hf O O O O O O O O Hf Hf O O O Hf Hf O Hf O O O O O Hf O O Hf Hf O O O Hf O O O O O Hf O O O Hf Hf O O O O Hf Hf Hf O O O O O Nb Nb O O O O Na Nb O O Na Na Nb O Na O O O O", "tags": "11101100101010010100111100111001100011101110011100100000011110100000011022212222111112112111122221212221221222112112221111211121112221221121212111111111111111111111", "positions_angstrom": [[0.45, 8.085, 10.191], [0.566, 5.204, 10.823], [9.459, 7.932, 9.594], [8.092, 8.083, 7.494], [0.246, 2.911, 8.765], [7.712, 8.297, 13.037], [3.524, 4.917, 7.52], [3.116, 3.634, 6.576], [1.365, 9.106, 9.303], [4.098, 6.416, 5.028], [4.479, 3.468, 11.31], [0.769, 2.7, 5.599], [2.456, 0.324, 12.349], [2.774, 8.664, 5.998], [2.64, 6.227, 7.161], [7.735, 1.325, 9.367], [5.498, 5.743, 5.66], [0.454, 4.331, 9.423], [1.29, 6.825, 5.072], [4.812, 10.078, 5.592], [3.769, 8.247, 9.886], [3.512, 4.618, 10.635], [1.125, 6.625, 10.203], [3.548, 0.976, 13.256], [6.309, 0.128, 5.786], [5.06, 5.32, 7.167], [5.326, 8.177, 11.991], [4.406, 5.933, 10.911], [3.415, 4.463, 9.044], [6.863, 2.955, 7.23], [2.055, 2.389, 6.555], [5.396, 2.273, 9.208], [1.919, 9.55, 13.311], [10.346, 6.828, 7.413], [1.585, 2.335, 8.113], [8.13, 5.674, 8.507], [0.999, 1.058, 12.188], [7.575, 0.758, 10.873], [6.472, 1.792, 11.555], [6.619, 6.899, 5.604], [10.319, 1.81, 11.45], [10.378, 1.796, 9.863], [7.197, 6.892, 10.748], [3.594, 10.123, 8.027], [2.75, 7.057, 5.767], [9.314, 5.38, 10.936], [6.923, 4.199, 10.426], [7.183, 9.696, 10.922], [6.418, 1.572, 5.027], [9.166, 7.465, 5.172], [8.929, 0.988, 11.761], [3.431, 10.082, 6.421], [10.021, 4.987, 5.662], [7.791, 7.989, 5.887], [2.642, 0.963, 6.057], [6.151, 4.342, 5.053], [6.517, 0.387, 7.371], [4.075, 7.457, 11.263], [2.954, 0.014, 10.797], [2.927, 9.569, 9.455], [5.844, 2.987, 10.604], [9.66, 3.036, 7.582], [7.886, 5.503, 10.173], [9.029, 7.041, 8.334], [10.364, 6.546, 5.802], [6.956, 3.012, 5.596], [6.589, 1.735, 8.257], [8.534, 3.008, 5.2], [9.867, 3.431, 6.007], [2.079, 4.53, 11.324], [6.911, 8.234, 11.637], [7.341, 9.453, 5.334], [6.226, 7.444, 22.486], [8.618, 9.193, 20.478], [3.418, 0.443, 22.433], [5.35, 4.103, 17.007], [5.897, 2.194, 20.674], [10.035, 0.44, 20.964], [6.225, 0.444, 22.486], [3.369, 9.195, 20.476], [0.611, 7.675, 16.543], [0.215, 8.529, 11.727], [0.898, 5.696, 17.165], [3.142, 2.185, 18.346], [0.407, 3.757, 16.964], [7.37, 9.193, 22.063], [4.576, 0.48, 18.816], [8.536, 2.066, 18.483], [4.784, 7.444, 20.959], [6.613, 5.554, 17.618], [3.2, 9.225, 18.284], [10.096, 8.033, 14.452], [7.359, 0.397, 18.576], [5.897, 5.693, 20.674], [3.368, 2.195, 20.476], [0.976, 0.44, 22.489], [3.368, 5.697, 20.477], [4.69, 9.278, 16.844], [8.666, 3.944, 22.438], [8.586, 5.82, 18.18], [2.121, 5.691, 22.064], [6.225, 3.945, 22.487], [0.646, 9.192, 20.676], [9.869, 0.445, 18.867], [7.371, 5.693, 22.064], [2.121, 2.191, 22.064], [7.292, 7.551, 18.674], [7.37, 2.192, 22.064], [0.976, 3.942, 22.492], [3.416, 3.943, 22.432], [4.522, 7.424, 18.665], [4.453, 3.905, 18.836], [8.618, 2.195, 20.479], [8.16, 7.242, 14.689], [2.042, 0.427, 18.69], [3.418, 7.444, 22.435], [10.034, 7.441, 20.964], [4.785, 3.944, 20.96], [1.692, 2.135, 16.754], [1.999, 7.593, 18.233], [9.613, 3.926, 18.793], [2.758, 5.683, 18.354], [0.646, 5.691, 20.677], [10.36, 3.346, 11.972], [9.022, 6.935, 16.524], [9.808, 7.451, 18.84], [0.645, 2.192, 20.679], [5.927, 0.522, 17.175], [9.598, 1.914, 16.739], [7.119, 9.171, 16.825], [0.978, 7.441, 22.489], [2.122, 9.19, 22.063], [10.034, 3.941, 20.965], [1.875, 3.85, 18.535], [8.667, 7.444, 22.438], [8.667, 0.442, 22.436], [1.93, 9.487, 16.575], [8.568, 9.142, 18.338], [4.785, 0.445, 20.961], [0.668, 0.441, 17.223], [5.896, 9.194, 20.673], [4.5, 2.127, 16.807], [8.618, 5.696, 20.479], [6.928, 2.747, 17.57], [6.26, 7.069, 15.496], [1.246, 7.765, 13.276], [5.976, 7.622, 17.259], [1.904, 7.219, 14.993], [9.905, 9.382, 16.838], [6.258, 3.803, 15.15], [8.85, 2.829, 13.988], [9.502, 9.869, 13.17], [9.986, 4.414, 13.544], [0.683, 4.13, 14.909], [8.505, 5.52, 13.883], [2.824, 5.205, 14.546], [5.309, 2.103, 13.6], [7.83, 2.88, 15.531], [2.878, 7.344, 12.35], [3.537, 9.704, 14.843], [6.966, 1.17, 15.506], [3.796, 5.34, 16.676], [0.527, 5.836, 12.679], [8.855, 4.317, 16.477]]}, "run_times": ["melt and quench of 2 cells with the learned potential PET-MAD, 64 runs (164 atoms): 2,143 to 8,063 s each on 4 vCPUs (AMD EPYC, Intel Xeon).", "r²SCAN relaxation, 127 runs (164 atoms): 98 to 1,112 s each on 16 vCPUs (AMD EPYC, Intel Xeon).", "HSE06 single point, 3 runs (164 atoms): 463 to 929 s each on 16 vCPUs (AMD EPYC, Intel Xeon)."]}